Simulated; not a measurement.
{"formula": "La3NS3", "space_group": "Pnma", "property": "large polarons", "method": {"name": "r²SCAN, by Fröhlich's model and Feynman's solution of it, from the band masses, the Born charges and the vibrations at Γ", "program": "dft", "known_error": "In our tests on six simple semiconductors and halides, the electrons' coupling lay within 20% of the value that follows from measurements in five (listed by Devreese, arXiv:cond-mat/0004497) and was half of it in CuCl (whose measured phonon we took from memory), and holes, edges of d or f bands and compounds of Pb, Bi or Po weren't tested."}, "notes": ["Masses are in electron masses, at the polar phonons' energy from each band edge, and α is the Fröhlich coupling. The model leaves out short-range forces, which can trap a carrier whatever its α.", "Here k is in the reciprocal vectors of the cell that is given.", "The remaining notes are on the crystal's structure and ground state.", "The gap in r²SCAN is typically 20 to 30% too narrow, by our tests."], "values": {"electron_frohlich_coupling": 1.57, "electron_polaron_binding_meV": 65, "electron_polaron_mass_m_e": 0.83, "hole_frohlich_coupling": null, "hole_polaron_binding_meV": null, "hole_polaron_mass_m_e": null, "mean_longitudinal_polar_phonon_meV": 41}, "structure": {"cell": {"a": 12.317, "b": 4.165, "c": 13.268}, "sites": [["La", "4c", 0.0364, 0.25, 0.1522], ["La", "4c", 0.0913, 0.25, 0.626], ["La", "4c", 0.226, 0.25, 0.8693], ["N", "4c", 0.0525, 0.25, 0.7978], ["S", "4c", 0.0751, 0.25, 0.3925], ["S", "4c", 0.2681, 0.25, 0.203], ["S", "4c", 0.3579, 0.25, 0.5003]], "relaxed_in": "r²SCAN", "starting_structure": "a calculated one from the Materials Project"}, "ground_state": {"method": "r²SCAN", "program": "dft", "energy_above_hull_meV_per_atom": 0, "magnetic_order": "none"}, "notes_on_the_results": {"notes": ["ε∞ is 6.38 and ε₀ is 20.0, and 1/ε∞ − 1/ε₀, as a mean over directions, is 0.107. The longitudinal polar modes that screen most lie between 26 and 62 meV.", "Electrons, at Γ: the conductivity mass is 0.62, and α uses ⟨√m⟩² = 0.62. Summed over the polar modes, α is 1.57, and with a mean phonon of 41 meV the length √(ħ/2mω) is 12.2 Å. The polaron is bound by 65.5 meV, and its mass is 0.83.", "Holes, at a point near k = (0, 0.33, 0): the conductivity mass is 1.7, and α uses ⟨√m⟩² = 2.3. Summed over the polar modes, α is 3.02, and with a mean phonon of 41 meV the length √(ħ/2mω) is 6.4 Å. The polaron is bound by 128 meV, and its mass is 3.6. With the band's anisotropy, the coupling is taken to add to the polaron's mass as α = 3.47 would in a round band. By direction and band, the masses run from about 0.93 to 16 or more, so one mass stands for them only roughly. None of these numbers for the holes counts as a value, since in r²SCAN another valley at Γ, or a flat stretch of the band, lies within 0.05 eV of their edge, and the model leaves that out."]}, "run_times": {"this_property": ["r²SCAN DFPT Γ-point phonons, permittivity and Born charges with their ground state (28 atoms, 24 k-points, further k-points of its own for the field's response): 4.9 min on 16 vCPUs (Intel Xeon).", "r²SCAN single point with band energies, 4 runs (28 atoms, 20 k-points): from 13 s (bands at 8 k-points) to 89 s (bands at 98 k-points) on 16 vCPUs (AMD EPYC), summing to 2.6 min.", "Together these used 2.0 vCPU-hours."]}}